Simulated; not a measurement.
{"fragment": "Ru(tmm)(CO)3", "formula": "RuC7H6O3", "covered_by": "H*, 12 in the cell, or 7.5 a nm²", "abbreviations": {"tmm": "trimethylenemethane, C4H6"}, "face": "Ru(0001)", "about": "Part of a network of reactions for the thermal atomic layer deposition of Ru on itself. The slab was cut from the crystal at rev-vdW-DF2's lattice (a = 2.711, c = 4.276 Å), and is 6.4 Å thick, with its lowest 50% of atoms held. In rev-vdW-DF2's tests of this slab with Cl, CO and an adatom, a finer k-mesh than the energies' moved an energy of adsorption by up to 0.01 eV (0.5%), a wider cell (where the site was the same) by 0.01 eV (0.6%), and more held layers by 0.07 eV (3.3%), where the percentages are of those energies' mean size.", "method": "Plane-wave PAW DFT in our DFT code. rev-vdW-DF2 made the structures and vibrations, from starts that learned potentials proposed, and r²SCAN+rVV10, optB88-vdW and RPBE are single points on those structures. optB88-vdW is close kin to rev-vdW-DF2, so their agreement shows little. RPBE has no dispersion, so it binds large fragments too weakly, to the slab and to each other. A star marks what is adsorbed. Energies are electronic, with no zero-point energy unless they say so. PET-MAD ran with D3 dispersion. The slab is Ru100, with its lowest 50 atoms held, in a cell of 1.59 nm² by 25 Å, with a dipole correction. Its k-mesh is 2×2 shifted for structures and 3×3 shifted for energies, which are extrapolated from a Gaussian smearing of 0.2 eV. Each energy had a search for lower electronic states. rev-vdW-DF2's also tested for a magnet, and the other methods have spin only where it found one. In a bond or a structure the slab's atoms are marked (s) and the layer's (l), and z is from the slab's highest atom under the layer alone. Atoms count as bonded within 1.22 times the sum of their covalent radii plus 0.1 Å, and hollows of different stacking aren't told apart. Wavenumbers are with the slab held still, so by the reduced mass the stretch of a bond to one of its atoms is too low, by up to about half where that atom is much the lighter. The layer is held still too, so the stretch of a heavy atom's bond to one of its light atoms can be several times too low. The layer's copies are spectators, and whatever the equation names is added to them. Every structure has that same count, which stay whole on the slab but are arranged anew, and its energy is taken against the layer alone, as its own search arranged it, which needn't be the lowest way. What is added can squeeze the spectators into the rest of a small cell, which can cost more than on a wide face at this coverage. Only a metal atom that is added, bare or in a complex, may bond to spectators, and not if one of its ligands is their like. Any other bond to one counts as another species, and so as another step. Whether such a layer would form, or last at a process's temperature, isn't tested here.", "the_layer_alone_in_rev-vdW-DF2": {"copies_by_their_bonds": {"H to 3 Ru": 12}}, "known_errors": ["Against 9 binding energies of H, O and small molecules on Ru, Rh and Ir, derived from measurements, the mean absolute error was 0.33 eV (29% of the mean size) in rev-vdW-DF2, 0.49 (43%) in r²SCAN+rVV10, 0.33 (29%) in optB88-vdW and 0.29 (25%) in RPBE. In rev-vdW-DF2, all of them were too strong. RPBE's error is mostly that of NH₃ and two alkanes, which it binds too weakly or not at all. In rev-vdW-DF2, 7 differences between them of over 0.2 eV (0.61 on average) were 25% off, and 100% had the right sign. So rev-vdW-DF2 missed our pass mark (0.2 eV and 25%, with differences under 50% off and 85% right in sign). Trends between faces are barely tested. No measured case had a halogen, a precursor or a large ligand, or was on Mo or a compound.", "In all 26 whole reactions that were checked against tabulated enthalpies (of metal halides, carbonyls and RuO₄), all four methods put the way from the gaseous precursor to the film too far uphill, by a mean 1.6 to 1.9 eV a molecule (47% to 57% of the mean size). Their spread doesn't show this error, and how it's shared among the steps is unknown.", "That check is of clean faces. Among spectators only two values were checked, water's binding among O on Ru and CO's barrier to burning among O on Rh (with 0.44 of a layer, against the measured 0.5), and the mean absolute error was 0.18 eV (20% of the mean size) in rev-vdW-DF2, 0.33 (37%) in r²SCAN+rVV10, 0.18 (21%) in optB88-vdW and 0.27 (30%) in RPBE. These are too few for a pass.", "A lower arrangement may exist. A fragment that is no step's reactant has seldom had such a start.", "Of 161 random states and tops on covered faces, a search twice as long from another seed found one lower by over 0.1 eV for 29 (18%), by 1.12 eV at most, and only a higher one for 25. It found one for 1 of the 2 that had none.", "In 14 random cases with no spin in the narrower cells, VASP's r²SCAN+rVV10 gave the saddles' heights over their two ends within 0.008 eV of this program's on average (1.0% of their mean size), and 0.04 eV at worst."], "search": "The learned potential PET-MAD relaxed 56 starts, and then 32 changes to the lowest. The starts brought the free molecule down onto the layer or into a hole in it, or took its poses from the clean face, so a lower form may lie behind a barrier. Another learned potential relaxed the lowest again. DFT relaxed 5 of the proposed structures. The given state is from one that was taken from the path of a step.", "reaction": "Ru(tmm)(CO)3(g) → Ru(tmm)(CO)3*", "its_energy_eV": {"covered": {"rev-vdW-DF2": -3.1, "r²SCAN+rVV10": -3.67, "optB88-vdW": -2.93, "RPBE": -0.71, "range": "2.96 eV, 114% of their mean size (0.74 eV without RPBE)", "signs": "agree"}, "clean": {"rev-vdW-DF2": -3.4, "r²SCAN+rVV10": -4.0, "optB88-vdW": -3.22, "RPBE": -1.07}}, "rise_from_the_clean_face_eV": {"rev-vdW-DF2": 0.3, "r²SCAN+rVV10": 0.33, "optB88-vdW": 0.28, "RPBE": 0.36, "range": "0.08 eV, 25% of their mean size (0.05 eV without RPBE)", "signs": "agree"}, "entrance": "PET-MAD pressed the molecule through the layer onto the slab and lifted it off in several ways, and DFT relaxed only the highest point of the lowest one or two, with the height of its centre held and springs that keep its bonds from stretching far, which can raise it. A point whose layer then moved by over 0.8 Å is passed over, so the easiest way in may be lower. It lay 3.6 Å from the slab, and at -0.35 eV against the free molecule in rev-vdW-DF2. So no clear barrier over the gas was seen, but the potential may hide one further in.", "in_rev-vdW-DF2": {"bonded": "Ru to 3 Ru; C to 3 Ru; H to 1 Ru; C to 1 Ru (×2)", "bonded_on_the_clean_face": "Ru to 3 Ru; C to 3 Ru; H to 1 Ru; C to 1 Ru (×2)", "bonds_to_the_slab_Å": {"Ru1–Ru(s)": [2.64, 2.75, 2.82], "C2–Ru(s)": [2.19, 2.35, 2.44], "H3–Ru(s)": [1.97], "C12–Ru(s)": [1.99], "C14–Ru(s)": [1.95]}, "own_bonds_Å": {"C2–H3": 1.15, "Ru1–C5": 2.21, "C2–C5": 1.49, "Ru1–C6": 2.23, "C5–C6": 1.43, "Ru1–C9": 2.2, "C5–C9": 1.44, "Ru1–C12": 2.08, "C12–O13": 1.21, "Ru1–C14": 2.28, "C14–O15": 1.18, "Ru1–C16": 1.9, "C16–O17": 1.15}, "bader_charge_e": -0.74, "bader_charges_e": {"Ru1": 0.63, "C2": -0.29, "C5": -0.05, "C6": -0.12, "C9": -0.12, "C12": 0.61, "O13": -1.11, "C14": 0.74, "O15": -1.11, "C16": 0.97, "O17": -1.1}, "work_function_eV": {"the_layer_alone": 5.31, "with_it": 5.0}, "wavenumbers_cm-1": "50 56 64 69 81 96 117 149 155 180 211 219 279 337 345 362 375 383 405 415 429 451 462 477 498 535 604 642 756 779 827 909 938 949 996 1138 1191 1217 1307 1340 1431 1447 1589 1782 2003 2395 2555 3004 3024 3098 3115", "to_the_nearest_spectators_Å": ["H4–H(l) 2.38", "H10–H(l) 2.51", "H7–H(l) 2.89"], "structure_Å": "Ru1 0.00 0.00 2.29; C2 2.71 1.64 1.74; H3 3.77 1.20 1.90; H4 2.83 2.75 1.96; C5 1.86 1.08 2.82; C6 0.76 1.80 3.38; H7 0.50 2.78 2.97; H8 0.53 1.66 4.44; C9 1.95 -0.29 3.27; H10 2.65 -0.96 2.77; H11 1.80 -0.49 4.33; C12 -0.37 -1.99 1.80; O13 -0.74 -3.05 2.27; C14 -1.80 1.36 1.97; O15 -2.47 1.85 2.82; C16 -0.92 -0.49 3.88; O17 -1.48 -0.80 4.83; Ru(s) 0.08 -1.29 -0.01; Ru(s) -1.30 1.07 0.11; Ru(s) 1.43 1.01 0.08; Ru(s) 4.12 1.03 -0.04; Ru(s) 2.78 3.35 0.00; H(l) 2.78 4.95 1.04; H(l) 4.12 -2.07 1.06; H(l) 0.06 4.91 1.07"}, "doubts": ["Some of these results are doubtful; see the notes after them."], "notes_on_the_results": {"doubts": ["In rev-vdW-DF2 1 of 5 starts of Ru(tmm)(CO)3* didn't stay as they were. The lowest of those became Ru(tmm)(CO)2* + CO*, 0.20 eV below the given state, which may be short-lived.", "In rev-vdW-DF2 1 of 5 starts of Ru(tmm)(CO)3* on the clean face didn't stay as they were. The lowest of those became Ru(tmm)(CO)2* + CO*, 0.20 eV below the given state, which may be short-lived."]}, "run_times": ["a search for a fragment's layers with the learned potential PET-MAD (138 atoms): 2,236 s on 16 vCPUs (AMD EPYC).", "anneals by molecular dynamics, and relaxations with a learned potential, and not DFT (112 atoms): 96 s on one shared H100.", "relaxations with a learned potential, and not DFT, 2 runs (112 to 129 atoms): 1 to 3 s each on one shared H100.", "rev-vdW-DF2 relaxation of a slab in our DFT code, 9 runs (112 to 129 atoms): 59 to 483 s each on 16 vCPUs (AMD EPYC).", "rev-vdW-DF2 single point on a slab in our DFT code, with a search for lower electronic states, 6 runs (112 to 129 atoms): 41 to 1,443 s each on 16 vCPUs (AMD EPYC).", "a search for a fragment's poses with the learned potential PET-MAD (117 atoms): 906 s on 16 vCPUs (AMD EPYC).", "a search for a fragment's poses among spectators with the learned potential PET-MAD, 2 runs (129 atoms): 807 to 1,125 s each on 16 vCPUs (AMD EPYC).", "r²SCAN+rVV10 single point on a slab in our DFT code, with a search for lower electronic states, 4 runs (112 to 129 atoms): 263 to 508 s each on 16 vCPUs (AMD EPYC).", "optB88-vdW single point on a slab in our DFT code, with a search for lower electronic states, 4 runs (112 to 129 atoms): 93 to 262 s each on 16 vCPUs (AMD EPYC).", "RPBE single point on a slab in our DFT code, with a search for lower electronic states, 4 runs (112 to 129 atoms): 62 to 169 s each on 16 vCPUs (AMD EPYC).", "a run of our DFT code that needed more memory, 2 runs (129 atoms): 805 to 850 s each on 16 vCPUs (AMD EPYC).", "rev-vdW-DF2 single point on a slab in our DFT code, with a search for lower electronic states, 2 runs (129 atoms): 388 to 432 s each on 32 vCPUs (AMD EPYC).", "rev-vdW-DF2 force constants of an adsorbate by finite differences in our DFT code, 3 runs (129 atoms): 1,445 to 1,948 s each on 16 vCPUs (AMD EPYC).", "rev-vdW-DF2 relaxation with a molecule's height held in our DFT code, with the learned potential PET-MAD choosing the steps, 2 runs (129 atoms): 335 to 426 s each on 16 vCPUs (AMD EPYC)."]}